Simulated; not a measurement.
{"material": "amorphous Zn₅₃Hf₁₇Sn₁₆In₁₄ oxide", "nominal_atomic_percent": {"Hf": 7.08, "In": 5.83, "O": 58.33, "Sn": 6.67, "Zn": 22.08}, "how_its_cells_were_made": "The learned potential PET-MAD-S 1.6 cooled 6 melts of about 101 atoms (starting temperature 2700 to 2900 K) at 59 to 63 K/ps, with its pressure corrected to DFT's, to 45% of their starting temperature, and then to 300 K in a few ps. VASP, in r²SCAN+rVV10 without spin, then relaxed each glass's atoms and volume at 0 K. Springs kept the hot anions from pairing. So fast a quench leaves more disorder than a real glass has, and the composition may really crystallise or unmix.", "cell": "Number 5 of 6. One cell's values scatter about the glass's.", "atoms_in_the_cell": {"Hf": 7, "In": 6, "O": 59, "Sn": 7, "Zn": 22}, "structure": {"method": "A learned potential's quench, last relaxed in r²SCAN+rVV10 by our DFT code.", "cubic_cell_side_angstrom": 10.7, "positions_angstrom": {"Hf": [[10.31, 1.65, 10.47], [1.23, 6.31, 7.23], [1.26, 1.34, 5.12], [6.29, 8.52, 5.21], [4.18, 1.17, 1.27], [2.23, 1.14, 8.52], [3.49, 3.77, 7.05]], "In": [[7.02, 9.83, 2.28], [8.9, 5.24, 8.74], [9.57, 4.91, 1.57], [3.16, 6.94, 9.83], [4.12, 4.85, 1.48], [6.72, 5.15, 3.82]], "O": [[0.57, 2.6, 8.82], [2.27, 2.13, 6.66], [8.37, 1.11, 6.12], [8.64, 3.64, 7.53], [3.5, 10.43, 7.69], [4.7, 7.94, 8.83], [10.58, 10.66, 4.32], [3.4, 0.48, 10.22], [0.48, 0.99, 1.52], [4.87, 6.93, 1.21], [7.23, 6.66, 5.14], [4.74, 7.52, 6.07], [6.55, 10.23, 8.99], [10.4, 6.74, 0.9], [6.21, 4.39, 1.85], [6.26, 2.14, 8.19], [7.41, 7.8, 10.6], [2.37, 8.31, 0.71], [2.12, 7.6, 5.8], [0.68, 5.03, 2.9], [2.34, 5.59, 0.56], [5.51, 8.73, 3.37], [7.8, 0.99, 3.09], [4.45, 5.01, 3.71], [5.27, 4.67, 7.15], [5.84, 2.01, 0.29], [0.86, 0.08, 9.74], [7.9, 6.35, 2.34], [2.42, 10.35, 5.03], [3.21, 2.94, 1.34], [0.23, 7.97, 3.26], [9.49, 8.63, 9.06], [5.36, 9.97, 1.0], [0.15, 5.66, 8.83], [0.49, 0.47, 7.08], [8.18, 4.86, 10.63], [9.07, 1.0, 8.93], [0.19, 3.53, 0.53], [2.7, 5.34, 8.37], [1.78, 7.99, 8.37], [8.02, 9.07, 4.12], [2.04, 2.59, 3.81], [2.28, 4.95, 5.85], [7.53, 9.03, 6.78], [7.53, 6.61, 7.96], [3.08, 10.44, 2.23], [10.35, 5.8, 6.06], [7.02, 3.39, 4.95], [5.77, 10.58, 5.56], [8.6, 3.58, 2.85], [8.47, 1.8, 0.57], [4.52, 2.42, 5.67], [3.4, 2.81, 8.84], [5.2, 5.09, 10.16], [10.44, 2.76, 5.44], [8.96, 9.44, 1.6], [5.32, 1.92, 2.9], [10.25, 8.6, 6.2], [2.88, 7.4, 3.18]], "Sn": [[9.79, 2.0, 7.36], [4.04, 8.63, 2.02], [6.67, 6.07, 0.58], [7.55, 8.52, 8.73], [1.36, 6.8, 1.99], [7.12, 2.54, 1.85], [1.01, 8.92, 4.82]], "Zn": [[6.79, 3.49, 6.88], [3.92, 3.13, 3.95], [9.0, 10.05, 5.57], [8.74, 2.54, 4.53], [8.88, 7.03, 6.07], [7.28, 1.3, 9.7], [9.45, 8.22, 0.2], [9.73, 0.26, 2.58], [4.7, 9.91, 9.45], [6.74, 0.48, 7.2], [1.35, 2.99, 2.04], [6.16, 1.58, 4.65], [1.32, 4.38, 9.78], [5.53, 6.47, 7.64], [0.27, 9.43, 8.16], [5.23, 3.27, 9.48], [3.5, 6.4, 4.81], [9.0, 7.83, 2.96], [3.36, 8.55, 7.18], [0.56, 4.57, 4.8], [3.97, 0.51, 5.96], [1.74, 10.23, 0.71]]}}, "density": {"method": "The volume that VASP's r²SCAN+rVV10 gave after the learned potential's quench.", "known_error": "It was 4% from the measured density (root mean square) in 45 oxide glasses and dense films.", "g_per_cm3": 6.98}, "thermal_conductivity": {"method": "Calculated by the harmonic theory of Allen and Feldman, in r²SCAN+rVV10 without spin, by our plane-wave PAW DFT code. That relaxed the cell's atoms again at its volume, to 0.003 eV/Å, and found its force constants by perturbation theory, at 500 eV and Γ. They were interpolated to 4×4×4 wavevectors, with the long-ranged forces of the Born charges. A mode's diffusivity sums its couplings to the others by the heat flux, and we gave that sum's delta function a Gaussian's standard deviation of 0.97 meV, which is four spacings of the lower half of the modes. The modes have Bose–Einstein statistics, and the structure is frozen at every temperature. Anharmonicity, the long free paths of sound waves, any electrons' heat and a film's interfaces are left out.", "known_error": "It usually reads low, and it failed its check on films. For about 55 bulk oxide glasses at room temperature, it gave a median 0.8 of the measured value, and 0.65 to 1.1 for eight in ten. About a quarter of those were measured as diffusivities, which we multiplied by our own heat capacities. For 19 oxide and nitride films the median was 0.8 too, but that range was 0.5 to 1.6, and it predicted the changes between one laboratory's films no better than assuming none. In–Zn and In–Ga–Zn oxides read 0.45 to 0.75, and no oxide of Hf or Zr could be checked. Other temperatures are nearly unchecked, and the cold values can be much lower still, as Si₃N₄'s was at 100 K.", "cautions": ["Some of these results are doubtful; see the notes after them."], "at_300_k_w_per_m_k": 0.864, "along_x_y_and_z_at_300_k_w_per_m_k": [0.899, 0.825, 0.867], "by_temperature_w_per_m_k": {"100 K": 0.472, "150 K": 0.627, "200 K": 0.736, "250 K": 0.812, "300 K": 0.864, "400 K": 0.926, "500 K": 0.96, "600 K": 0.98}, "notes_on_the_results": {"cautions": ["In this cell, the Bragg reflections are near or over our limit for a glass, so there may be some crystalline order."]}}, "dielectric_response": {"method": "Perturbation theory in r²SCAN+rVV10 by our DFT code, on a shifted 2×2×2 mesh, with the ions' part from the harmonic modes at Γ. One soft mode can dominate that part in a cell.", "known_error": "These weren't themselves checked against measurements. In 356 oxide cells both constants were a median 2% above those of a method in VASP, whose static constant erred by about 25% against measured oxides. That one was 1.6 to 1.8 times too high for five of nine films with much La or Zr, and only 0.4 to 0.6 of the four highest measured constants, those of Nb₂O₅, SrTa₂O₆, LaLuO₃ and a bismuth borate.", "electronic_dielectric_constant": 4.29, "static_dielectric_constant": 17.1, "mean_born_charges_e": {"Hf": 4.78, "In": 3.27, "O": -2.2, "Sn": 4.0, "Zn": 2.23}}, "run_times": ["r²SCAN+rVV10 relaxation, perturbation theory with a field and Allen–Feldman sums in our DFT code (101 atoms): 723 s on 16 vCPUs (AMD EPYC)."]}